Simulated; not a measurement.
{"material": "amorphous SiO₂/largely crystalline HfO₂ with an oxide layer of 50% La and 50% Na", "family": "dipole layers between amorphous silica and largely crystalline hafnia", "design": {"dopant": "Na", "codopant": "La", "share": 50}, "added_cations_1e14_per_cm2": {"La": 3.63, "Na": 3.63}, "method": "Learned potentials made this structure. NEP89 quenched the two films, and PET-MAD relaxed them, and then, with every mass set to 25 u, melted the middle of the stack at 5000 K, held it at 3200 K for 4.5 ps, cooled it to 1400 K in 9 ps and then to 100 K, and relaxed it. r²SCAN at 500 eV (PAW, Γ point, dipole correction) then relaxed it for up to 12 steps, towards 0.12 eV/Å. Atoms tagged 0 stayed where the potentials put them, and those tagged 2 moved as one body. The undoped stacks' and crystalline oxides' values were calculated beforehand in the DFT code, with the same PAW files. A threshold shift is the vacuum step of a blank, which is the same stack with a layer of HfO₂, less this stack's.", "check_against_measurements": "This method missed its check: for six elements, differences between mean shifts were 0.32 V off, where 0.25 was allowed and predicting no change gives 0.44. That supports a large change's direction, and not its size. The other quantities are unchecked. No measured shift was compared for Na.", "limits": "There is no silicon channel, gate metal or fixed charge, and the layer was put at the interface by hand. The potentials have no explicit long-range electrostatics. PET-MAD's energies favour large dipoles more than r²SCAN's do, so it probably exaggerates differences between layers. The slab's free faces can set its gap. The melt's height is fixed by an assumed volume for each oxide, which the added thickness mostly repeats.", "note": "This is one small glass. Its step scatters from glass to glass by 0.6 to 1.2 V, depending on the layer, so only the mean of many is a prediction. A state's shares are as the DFT code divides it among the atoms, and another division would give other shares.", "zero_of_the_shifts": "The blank only adds HfO₂ to HfO₂, which should shift nothing, yet its vacuum step lies 0.26 ± 0.05 V from that of the stack with no layer, for an unknown cause. So the zero of these shifts is unsure by about that much, and those from the blank were mostly more negative than the measured ones.", "threshold_shift_of_all_cells_V": {"mean": -1.167, "standard_error": 0.083, "cells": 125, "mean_from_the_stack_with_no_layer": -0.897}, "r2SCAN": {"vacuum_step_hafnia_less_silica_eV": -1.868, "slab_gap_eV": 4.069, "highest_filled_state_shares": {"O": 0.94, "Si": 0.03, "Hf": 0.0, "La": 0.0, "Na": 0.02}, "lowest_empty_state_shares": {"O": 0.4, "Si": 0.0, "Hf": 0.6, "La": 0.0, "Na": 0.0}, "threshold_shift_V": 0.578, "largest_force_left_eV_per_angstrom": 0.358, "dopants": {"La": {"effective_coordination_number": 5.44, "oxygen_bond_angstrom": 2.432, "share_of_its_oxygens_on_Si": 0.52, "share_of_its_oxygens_on_Hf": 0.57}, "Na": {"effective_coordination_number": 4.42, "oxygen_bond_angstrom": 2.42, "share_of_its_oxygens_on_Si": 0.69, "share_of_its_oxygens_on_Hf": 0.44}}, "Si_O_Si_bridges": 42, "oxygens_on_one_Si": 12, "O_O_bonds": 0}, "structure_from_the_learned_potentials": {"cell_angstrom": [10.5, 10.5, 29.0], "elements": "O O O Si O Si Si Si Si O O O Si O O Si O O Si O Si O O Si O Si O Si O Si O O O O O Si O O Si O Si O O O O O O Si O O O O O O O Si O Si Si Si Si O Si O O O O O Si O O O O Hf O Hf Hf O O O O O O O O O Hf Hf O O O Hf O Hf O O O O Hf O Hf O O O Hf O Hf Hf O O O O Hf Hf Hf O Hf Hf O Hf O O O Hf Hf Hf O O O Hf O Hf O O O O O O O O Hf O O O O La O La Na Na La O O O La O Na Na O O", "tags": "1010011110010111110000110000100011111101010100100001000111101011010101002212212212222111212111222221221121112122122111121111221212211121211112221111111111111111", "positions_angstrom": [[3.009, 5.438, 10.273], [8.64, 5.703, 7.775], [1.941, 9.722, 9.424], [5.654, 4.928, 6.965], [6.681, 10.021, 9.075], [5.406, 0.471, 9.045], [8.386, 3.355, 13.72], [4.034, 6.48, 11.048], [1.689, 4.873, 9.504], [6.353, 4.644, 8.412], [8.553, 8.902, 7.657], [9.245, 3.471, 12.324], [1.719, 0.686, 8.756], [8.376, 10.162, 12.62], [0.602, 5.259, 12.923], [9.686, 9.754, 11.714], [4.328, 9.806, 8.637], [1.328, 2.711, 12.473], [2.967, 1.622, 6.187], [2.766, 3.223, 5.876], [8.082, 9.222, 9.154], [2.188, 3.916, 8.245], [7.666, 7.74, 9.762], [1.623, 1.327, 11.67], [8.873, 7.211, 5.628], [7.969, 4.474, 8.622], [9.904, 9.843, 5.616], [2.728, 4.519, 6.83], [7.2, 4.369, 14.068], [0.227, 0.651, 6.157], [0.451, 7.987, 6.998], [4.494, 1.259, 5.694], [5.694, 0.214, 12.922], [0.415, 0.301, 11.99], [8.043, 5.035, 10.15], [3.216, 8.757, 9.165], [1.606, 1.634, 10.064], [7.696, 6.68, 12.163], [8.563, 2.838, 6.234], [4.729, 2.603, 12.969], [8.208, 5.837, 6.204], [5.08, 1.17, 10.493], [2.876, 1.287, 7.781], [3.082, 0.698, 12.119], [8.455, 3.114, 7.848], [5.592, 3.574, 6.1], [9.505, 3.609, 14.874], [9.53, 8.482, 6.444], [0.432, 0.506, 7.773], [6.58, 5.996, 6.157], [1.726, 0.815, 5.495], [3.648, 8.024, 10.536], [4.114, 5.325, 7.091], [0.811, 6.047, 8.784], [7.326, 1.817, 5.819], [7.247, 6.438, 10.643], [6.338, 7.447, 15.203], [4.662, 1.267, 12.096], [5.451, 6.566, 16.229], [1.43, 6.865, 7.532], [7.25, 0.301, 13.585], [1.761, 5.754, 6.381], [0.306, 3.944, 12.063], [0.613, 4.173, 10.481], [8.563, 4.352, 5.549], [4.859, 5.136, 15.761], [5.712, 1.647, 7.933], [5.608, 6.22, 10.639], [5.797, 2.002, 6.362], [9.191, 9.872, 10.149], [2.737, 7.598, 8.162], [9.898, 2.016, 5.853], [8.287, 2.918, 21.692], [9.76, 9.917, 23.076], [0.703, 1.123, 15.321], [9.762, 2.917, 23.076], [1.923, 8.167, 21.973], [6.924, 8.189, 19.826], [0.556, 4.665, 23.444], [3.036, 6.417, 21.689], [7.623, 1.887, 13.831], [5.757, 6.419, 21.495], [8.615, 1.168, 23.505], [3.364, 4.667, 23.503], [8.285, 6.42, 21.692], [1.862, 4.333, 15.97], [5.73, 2.846, 19.328], [2.635, 4.662, 17.841], [0.556, 8.168, 23.447], [4.085, 9.837, 17.903], [5.756, 9.917, 21.495], [5.603, 9.878, 19.383], [4.436, 8.186, 19.701], [0.272, 9.89, 19.263], [0.51, 2.916, 21.488], [5.804, 1.167, 23.452], [3.038, 2.917, 21.688], [8.616, 8.169, 23.505], [4.51, 2.916, 23.079], [6.521, 6.445, 17.52], [7.174, 1.168, 21.98], [3.363, 1.168, 23.502], [1.535, 6.503, 17.833], [3.955, 1.335, 16.192], [7.175, 4.668, 21.978], [4.082, 3.232, 18.206], [5.736, 6.548, 19.436], [8.225, 1.184, 18.136], [0.507, 9.916, 21.489], [3.971, 5.993, 18.619], [0.508, 6.418, 21.49], [8.617, 4.67, 23.504], [0.764, 9.718, 15.797], [7.172, 8.169, 21.982], [1.925, 4.666, 21.973], [1.711, 1.003, 19.735], [3.167, 1.244, 18.099], [3.036, 7.999, 18.281], [6.597, 4.672, 19.791], [4.507, 9.917, 23.079], [1.649, 8.203, 19.87], [4.192, 7.576, 16.584], [1.608, 9.632, 17.664], [0.274, 6.458, 19.406], [1.924, 1.168, 21.972], [9.761, 6.418, 23.076], [6.848, 10.144, 17.798], [5.805, 4.667, 23.449], [9.553, 2.713, 17.547], [4.508, 6.416, 23.079], [5.76, 2.916, 21.494], [0.436, 2.902, 16.026], [9.72, 4.764, 19.24], [9.634, 1.158, 19.629], [3.363, 8.167, 23.501], [6.796, 2.623, 17.612], [0.556, 1.168, 23.444], [7.006, 1.212, 19.848], [4.516, 1.164, 19.577], [9.589, 10.286, 17.442], [0.211, 2.95, 19.375], [3.035, 9.918, 21.689], [8.284, 9.918, 21.692], [5.804, 8.167, 23.454], [1.578, 2.713, 17.859], [5.469, 2.975, 15.205], [7.06, 10.149, 15.03], [9.427, 6.737, 13.529], [8.041, 4.558, 17.756], [2.253, 8.512, 12.551], [8.089, 8.461, 16.835], [9.705, 8.063, 18.938], [1.723, 4.563, 19.743], [2.366, 9.206, 14.832], [4.581, 9.675, 15.416], [9.881, 8.336, 15.337], [5.884, 6.068, 13.362], [2.662, 5.161, 13.97], [3.799, 6.502, 12.611], [10.272, 8.34, 12.173]]}, "structure_after_r2SCAN": {"cell_angstrom": [10.5, 10.5, 29.0], "elements": "O O O Si O Si Si Si Si O O O Si O O Si O O Si O Si O O Si O Si O Si O Si O O O O O Si O O Si O Si O O O O O O Si O O O O O O O Si O Si Si Si Si O Si O O O O O Si O O O O Hf O Hf Hf O O O O O O O O O Hf Hf O O O Hf O Hf O O O O Hf O Hf O O O Hf O Hf Hf O O O O Hf Hf Hf O Hf Hf O Hf O O O Hf Hf Hf O O O Hf O Hf O O O O O O O O Hf O O O O La O La Na Na La O O O La O Na Na O O", "tags": "1010011110010111110000110000100011111101010100100001000111101011010101002212212212222111212111222221221121112122122111121111221212211121211112221111111111111111", "positions_angstrom": [[3.012, 5.477, 10.259], [8.64, 5.703, 7.775], [1.981, 9.724, 9.408], [5.654, 4.928, 6.965], [6.681, 10.021, 9.075], [5.382, 0.427, 8.958], [8.615, 3.005, 13.578], [4.088, 6.493, 10.977], [1.715, 4.882, 9.497], [6.353, 4.644, 8.412], [8.553, 8.902, 7.657], [9.394, 3.338, 12.186], [1.719, 0.686, 8.756], [8.452, 9.824, 12.612], [0.693, 5.062, 13.019], [9.741, 9.528, 11.636], [4.354, 9.736, 8.513], [1.385, 2.489, 12.516], [2.967, 1.622, 6.187], [2.766, 3.223, 5.876], [8.082, 9.222, 9.154], [2.188, 3.916, 8.245], [7.688, 7.747, 9.772], [1.648, 1.13, 11.657], [8.873, 7.211, 5.628], [7.969, 4.474, 8.622], [9.904, 9.843, 5.616], [2.728, 4.519, 6.83], [7.71, 4.19, 14.14], [0.227, 0.651, 6.157], [0.451, 7.987, 6.998], [4.494, 1.259, 5.694], [5.774, -0.072, 12.475], [0.48, 0.054, 11.96], [8.038, 5.037, 10.148], [3.241, 8.751, 9.139], [1.579, 1.582, 10.09], [7.368, 6.575, 12.127], [8.563, 2.838, 6.234], [4.862, 2.348, 12.861], [8.208, 5.837, 6.204], [4.944, 1.167, 10.331], [2.876, 1.287, 7.781], [3.109, 0.495, 12.056], [8.455, 3.114, 7.848], [5.592, 3.574, 6.1], [9.758, 2.738, 14.695], [9.53, 8.482, 6.444], [0.432, 0.506, 7.773], [6.58, 5.996, 6.157], [1.726, 0.815, 5.495], [3.654, 8.046, 10.537], [4.114, 5.325, 7.091], [0.811, 6.047, 8.784], [7.326, 1.817, 5.819], [7.163, 6.434, 10.558], [6.784, 6.89, 15.012], [4.672, 1.068, 11.936], [5.854, 5.843, 15.844], [1.43, 6.865, 7.532], [7.232, 0.117, 13.278], [1.761, 5.754, 6.381], [0.473, 3.797, 12.078], [0.744, 4.118, 10.515], [8.563, 4.352, 5.549], [5.189, 4.474, 15.327], [5.712, 1.647, 7.933], [5.556, 6.218, 10.339], [5.797, 2.002, 6.362], [9.22, 9.855, 10.114], [2.737, 7.598, 8.162], [9.898, 2.016, 5.853], [8.659, 2.062, 21.314], [10.133, 9.061, 22.698], [0.998, 0.271, 14.963], [10.134, 2.061, 22.698], [2.295, 7.311, 21.595], [7.313, 7.313, 19.402], [0.928, 3.809, 23.066], [3.408, 5.561, 21.311], [7.624, 1.711, 13.348], [6.129, 5.563, 21.117], [8.987, 0.312, 23.127], [3.736, 3.811, 23.125], [8.657, 5.564, 21.315], [2.29, 3.522, 15.608], [6.102, 2.015, 18.936], [3.013, 3.831, 17.456], [0.928, 7.312, 23.069], [4.478, 9.007, 17.506], [6.128, 9.061, 21.118], [5.957, 9.06, 18.993], [4.826, 7.357, 19.32], [0.652, 9.077, 18.958], [0.882, 2.06, 21.11], [6.177, 0.311, 23.074], [3.411, 2.061, 21.31], [8.988, 7.313, 23.127], [4.882, 2.06, 22.701], [6.851, 5.548, 17.162], [7.546, 0.312, 21.602], [3.735, 0.312, 23.124], [1.919, 5.683, 17.434], [4.1, 0.484, 15.795], [7.547, 3.812, 21.601], [4.509, 2.412, 17.719], [6.078, 5.672, 19.069], [8.6, 0.351, 17.776], [0.879, 9.06, 21.112], [4.312, 5.169, 18.275], [0.88, 5.562, 21.112], [8.989, 3.814, 23.126], [0.999, 8.91, 15.558], [7.544, 7.313, 21.604], [2.298, 3.81, 21.595], [2.062, 0.193, 19.388], [3.488, 0.355, 17.71], [3.417, 7.188, 17.908], [6.937, 3.819, 19.45], [4.879, 9.061, 22.702], [2.058, 7.355, 19.508], [4.531, 6.77, 16.204], [1.997, 8.889, 17.367], [0.687, 5.575, 19.028], [2.296, 0.312, 21.595], [10.133, 5.562, 22.698], [7.258, 9.286, 17.454], [6.177, 3.811, 23.071], [9.984, 1.794, 17.167], [4.88, 5.56, 22.701], [6.132, 2.06, 21.117], [0.855, 2.076, 15.612], [10.101, 3.934, 18.744], [9.981, 0.346, 19.312], [3.735, 7.311, 23.123], [7.191, 1.803, 17.26], [0.928, 0.312, 23.066], [7.364, 0.376, 19.474], [4.873, 0.342, 19.167], [9.971, 9.42, 17.192], [0.576, 2.105, 18.976], [3.407, 9.062, 21.311], [8.656, 9.062, 21.314], [6.176, 7.311, 23.076], [1.962, 1.89, 17.483], [5.581, 2.196, 15.12], [6.827, 10.241, 14.786], [9.225, 6.386, 13.304], [8.534, 3.634, 16.911], [2.09, 8.214, 12.334], [8.501, 7.451, 16.943], [10.118, 7.213, 18.684], [2.089, 3.732, 19.379], [2.552, 8.279, 14.611], [4.847, 8.817, 14.921], [10.049, 7.575, 15.182], [5.829, 5.002, 12.975], [2.701, 5.388, 14.172], [4.012, 6.42, 12.558], [10.268, 8.061, 11.977]]}, "run_times": ["melt and quench of 2 cells with the learned potential PET-MAD, 64 runs (160 atoms): 2,275 to 6,032 s each on 4 vCPUs (AMD EPYC, Intel Xeon).", "r²SCAN relaxation, 125 runs (160 atoms): 146 to 963 s each on 16 vCPUs (AMD EPYC, Intel Xeon).", "HSE06 single point, 4 runs (160 atoms): 442 to 851 s each on 16 vCPUs (AMD EPYC, Intel Xeon)."]}